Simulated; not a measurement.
{"formula": "La2NiGaO6", "space_group": "P2_1/c", "property": "a calculation that gave no result", "of": {"calculation": "magnetocrystalline anisotropy", "settings": {"functional": "r2SCAN", "self-consistent": false}}, "method": {"name": "magnetocrystalline anisotropy, for the crystal as relaxed in r²SCAN+U (U = 2.4 eV on Ni)", "program": "dft"}, "notes": ["The remaining notes are on the crystal's structure and ground state.", "In our tests on oxides, the gap in r²SCAN with a U missed measured ones by 0.5 eV on average, and was about as often too wide as too narrow.", "r²SCAN+U can choose the wrong magnetic order, or give one to a crystal that really has none."], "structure": {"cell": {"a": 5.463, "b": 5.41, "c": 9.51, "beta": 123.74}, "sites": [["La", "4e", 0.2416, 0.0173, 0.7476], ["Ni", "2a", 0, 0, 0], ["Ga", "2d", 0.5, 0, 0.5], ["O", "4e", 0.1869, 0.2346, 0.4629], ["O", "4e", 0.225, 0.7259, 0.4619], ["O", "4e", 0.3274, 0.0046, 0.2606]], "relaxed_in": "r²SCAN+U (U = 2.4 eV on Ni)", "starting_structure": "a calculated one from the Alexandria database"}, "ground_state": {"method": "r²SCAN+U", "program": "dft", "energy_above_hull_meV_per_atom": 27, "magnetic_order": "ferromagnetic"}, "notes_on_the_results": {"notes": ["The anisotropy is not settled, since second variation couldn't be solved, and self-consistent runs alone aren't made for an order of so low a symmetry. The finest k-mesh has 75 points, with a smearing of 0.05 eV.", "The remaining notes are on the crystal's structure and ground state.", "The gap depends on the magnetic order: on the k-points of the final runs in r²SCAN+U, an order with opposed spins at +10.4 meV per Ni has a gap about 0.4 eV wider than the given order's."]}, "run_times": {"this_calculation": ["r²SCAN single point with force-theorem magnetic anisotropy, stopped by an error (20 atoms, 75 k-points, spin-polarised): 41 s on 16 vCPUs (AMD EPYC).", "r²SCAN single point (20 atoms, 75 k-points, spin-polarised): 25 s on 16 vCPUs (AMD EPYC).", "pymatgen, Ewald sums of magnetic dipoles: 1 s on 4 vCPUs (AMD EPYC).", "Together these used 18 vCPU-minutes."]}}